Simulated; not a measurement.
{"formula": "Ti4ZnAl5", "space_group": "P4/m", "property": "Bader charges", "method": {"name": "r²SCAN, with Bader's analysis of the density", "program": "our DFT code", "known_error": "In our tests on over 100 crystals, our DFT code's and VASP's mean charges of an element differed by 0.01 e in the median, and by about 0.3 e at most, in perchlorates, where our DFT code's match a calculation with all the electrons."}, "notes": ["A Bader charge is not an oxidation state: in a salt it's usually smaller, and in an alloy it also counts how the atoms share the space.", "Our own script averages the atoms' charges, and gives any maximum of the density on a bond between two like atoms of a non-metal or metalloid to those atoms.", "Electrons between the atoms, as in an electride, count as an atom's unless the density has a maximum there."], "structure": {"cell": {"a": 6.29, "c": 3.985}, "sites": [["Ti", "4j", 0.1979, 0.382, 0], ["Zn", "1a", 0, 0, 0], ["Al", "1d", 0.5, 0.5, 0.5], ["Al", "4k", 0.1002, 0.6933, 0.5]], "relaxed_in": "r²SCAN", "starting_structure": "a calculated one, made by putting other elements into a structure from the Materials Project or the Crystallography Open Database and relaxing it with the learned potential PET-OMat"}, "values": {"mean_charges_e": {"Ti": 0.86, "Zn": -0.78, "Al": -0.53}, "mean_basin_volumes_Å3": {"Ti": 12.6, "Zn": 17.6, "Al": 18.0}}, "ground_state": {"method": "r²SCAN", "program": "our DFT code", "energy_above_hull_meV_per_atom": 7, "magnetic_order": "none"}, "run_times": {"this_property": ["Our DFT code, r²SCAN single point with Bader charges (10 atoms, 576 k-points): 23 s on 4 vCPUs (AMD EPYC)."]}}